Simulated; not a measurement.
{"formula": "HfTaNb14", "space_group": "Cmmm", "property": "electric field gradients and quadrupole couplings", "method": {"name": "r²SCAN", "program": "dft", "known_error": "In our tests on 74 crystals, 83 quadrupole couplings of various elements lay typically 10% from the measured ones, and within 25% four times in five, though small ones can be far off."}, "notes": ["The gradients are for atoms at rest. Vzz is the tensor's principal value of largest size. A coupling is the size of eQVzz/h, for the isotope's tabulated quadrupole moment Q (Stone, IAEA, INDC(NDS)-0833, 2021). A site's number counts its element's sites in the structure's order.", "Spin–orbit coupling is left out, which can move the gradients at and beside Hf and Ta. In our tests it moved some heavy elements' by next to nothing, and Bi's in Bi₂Se₃ by over half."], "caution": "Some of these results are doubtful; see the notes after them.", "structure": {"cell": {"a": 6.638, "b": 9.464, "c": 9.291}, "sites": [["Hf", "2a", 0, 0, 0], ["Ta", "2b", 0.5, 0, 0], ["Nb", "2c", 0.5, 0, 0.5], ["Nb", "2d", 0, 0, 0.5], ["Nb", "4e", 0.25, 0.25, 0], ["Nb", "4f", 0.25, 0.25, 0.5], ["Nb", "8n", 0, 0.249, 0.2469], ["Nb", "8o", 0.2536, 0, 0.2584]], "relaxed_in": "r²SCAN", "starting_structure": "a calculated one from the Alexandria database"}, "values": {"sites": {"Hf": {"Vzz_1e21_V_per_m2": 1.09, "asymmetry": 0.83, "isotope": "177Hf", "quadrupole_coupling_size_MHz": 88.6, "highest_NQR_line_MHz": 17.6}, "Ta": {"Vzz_1e21_V_per_m2": null}, "Nb1": {"Vzz_1e21_V_per_m2": 2.12, "asymmetry": 0.54, "Vzz_axis": "along c", "isotope": "93Nb", "quadrupole_coupling_size_MHz": 16.4, "highest_NQR_line_MHz": 2.67}, "Nb2": {"Vzz_1e21_V_per_m2": -2.11, "asymmetry": 0.73, "Vzz_axis": "along b", "isotope": "93Nb", "quadrupole_coupling_size_MHz": 16.3, "highest_NQR_line_MHz": 2.59}, "Nb3": {"Vzz_1e21_V_per_m2": 3.08, "asymmetry": 0.99, "isotope": "93Nb", "quadrupole_coupling_size_MHz": 23.8, "highest_NQR_line_MHz": 3.63}, "Nb4": {"Vzz_1e21_V_per_m2": -0.72, "asymmetry": 0.15, "Vzz_axis": "at 79° to its shortest bond (to Nb)", "isotope": "93Nb", "quadrupole_coupling_size_MHz": 5.59, "highest_NQR_line_MHz": 0.929}, "Nb5": {"Vzz_1e21_V_per_m2": 1.06, "asymmetry": 0.65, "Vzz_axis": "at 42° to its shortest bond (to Nb)", "isotope": "93Nb", "quadrupole_coupling_size_MHz": 8.23, "highest_NQR_line_MHz": 1.32}, "Nb6": {"Vzz_1e21_V_per_m2": 2.87, "asymmetry": 0.11, "Vzz_axis": "along its bonds to Hf and Nb", "isotope": "93Nb", "quadrupole_coupling_size_MHz": 22.2, "highest_NQR_line_MHz": 3.69}}}, "ground_state": {"method": "r²SCAN", "program": "dft", "energy_above_hull_meV_per_atom": 19, "magnetic_order": "none"}, "notes_on_the_results": {"notes": ["In 10²¹ V/m², Vzz comes out as +1.28 (asymmetry 0.14) at Ta. That isn't given as a value, since it changes much with the k-points.", "At Nb2, a coarser mesh of k-points changes the gradient by 7%.", "At Nb4, a coarser mesh of k-points changes the gradient by 9%.", "At Nb5, a coarser mesh of k-points changes the gradient by 6%.", "By Löwdin's projections, Nb1's d orbitals hold 4.40 electrons, and dxy + dx²−y² − (dxz + dyz)/2 − dz² is −0.08, with z along the axis of Vzz; Nb3's d orbitals hold 4.42 electrons, and dxy + dx²−y² − (dxz + dyz)/2 − dz² is +0.01, with z along the axis of Vzz; Nb6's d orbitals hold 4.36 electrons, and dxy + dx²−y² − (dxz + dyz)/2 − dz² is −0.02, with z along the axis of Vzz. These counts move charge from anions to cations, so they compare only between sites with like neighbours, and to about 0.03 electron. A positive imbalance makes Vzz more positive, but uneven p orbitals, which aren't counted, often outweigh it.", "At Hf, a coarser mesh of k-points may change the gradient by up to a quarter, or by 0.04 × 10²¹ V/m² where it is small.", "Where the asymmetry is near 1, Vzz's sign and axis say little."]}, "run_times": {"this_property": ["r²SCAN single point with electric field gradients, 2 runs (16 atoms): 19 s (360 k-points) and 28 s (847 k-points) on 16 vCPUs (AMD EPYC).", "r²SCAN single point (16 atoms, 768 k-points): 37 s on 16 vCPUs (AMD EPYC).", "Together these used 22 vCPU-minutes."]}}